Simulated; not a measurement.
{"formula": "Zr3Cu2Ga4", "space_group": "C2/m", "property": "plasma frequency and Fermi velocity", "method": {"name": "r²SCAN", "program": "The DFT code and BoltzTraP2 26.3.1", "known_error": "In our tests on 28 metals, its plasma frequencies missed the measured ones by 13% in the median and were mostly too high, most of all in the magnets Fe and FeSn, at 1.7 and 2.6 times the measured."}, "notes": ["BoltzTraP2 interpolated the bands from 988 irreducible k-points. The sums over the Fermi surface are at 300 K, without spin–orbit coupling. The plasma frequency is Drude's, unscreened. All electrons are taken to have one mean free path λ, which isn't calculated. Correlations that make electrons heavier are left out."], "structure": {"cell": {"a": 9.836, "b": 4.181, "c": 7.958, "beta": 112.47}, "sites": [["Zr", "2a", 0, 0, 0], ["Zr", "4i", 0.3509, 0, 0.3225], ["Cu", "4i", 0.3504, 0, 0.6821], ["Ga", "4i", 0.0775, 0, 0.4003], ["Ga", "4i", 0.2858, 0, 0.9403]], "relaxed_in": "r²SCAN", "starting_structure": "a calculated one from the Alexandria database"}, "values": {"plasma_frequency_eV": 3.15, "rms_fermi_velocity_1e5_m_per_s": 4.08, "resistivity_times_mean_free_path_1e-16_ohm_m2": 21.4, "lowest_plasma_frequency_eV": 2.77, "highest_plasma_frequency_eV": 3.46, "resistivity_times_mean_free_path_along_best_axis_1e-16_ohm_m2": 18.2, "resistivity_times_mean_free_path_along_worst_axis_1e-16_ohm_m2": 25.1}, "ground_state": {"method": "r²SCAN", "program": "dft", "energy_above_hull_meV_per_atom": 3, "magnetic_order": "none"}, "notes_on_the_results": {"notes": ["The plasma frequency is 3.46 eV at 2° from [101], 3.17 at 15° from [10−1] and 2.77 along b, with a root mean square of 3.15. On their own k-mesh, these sums have 0.38 states per eV and atom at the Fermi level.", "The resistivity times λ is 18.2 × 10⁻¹⁶ Ω m² along [101], 22.0 at 14° from [10−1] and 25.1 along b, with a harmonic mean of 21.4."]}, "run_times": {"this_property": ["r²SCAN single point with band energies, 5 runs (9 atoms, 288 k-points): from 9 s (bands at 164 k-points) to 22 s (bands at 988 k-points) on 16 vCPUs (AMD EPYC), summing to 75 s.", "BoltzTraP2, band interpolation and Boltzmann transport, 3 runs (9 atoms, 5 bands): from 3 s (164 irreducible k-points) to 6 s (988 irreducible k-points) on 4 vCPUs (Intel Xeon), summing to 12 s.", "Together these used 21 vCPU-minutes."]}}